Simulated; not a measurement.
{"material": "amorphous TiO₂", "defect": "O vacancy", "method": "These results are calculated by density functional theory, in the hybrid HSE06 unless a key names another functional. The film is modelled by 6 periodic cells, with no surface, which were chosen from 8 for a low energy and a wide gap. First the learned potential PET-MAD-S 1.6 quenched them from the melt at about 50 K/ps, with springs to keep hot anions from pairing. r²SCAN then aged each by keeping whichever of over 100 local disturbances lowered it, and r²SCAN+rVV10 relaxed it to zero stress. Plain r²SCAN then relaxed its atoms once more. Each site is a random O atom of a cell. The film only relaxes about the defect, and isn't melted or annealed with it. The search can move the defect by a bond or more, and to another place at each charge. Our plane-wave PAW DFT code relaxed each charge at fixed volume and spin, first in r²SCAN (500 eV) from distorted starts and from the neighbouring charges' structures, and then in HSE06 (450 eV) from the best of those, at Γ. Spin–orbit coupling and zero-point motion are left out. Charged cells have Kumagai and Oba's correction, and vertical levels that of Gake et al., both in our own code, with the film's dielectric constants from perturbation theory in r²SCAN, at Γ in one to three of its cells. A carrier that is trapped away from the defect gets a point charge of its own, even in a neutral cell. Where such a neutral has one pair and no spin, the defect's point charge is shifted by the dipole of the ions' moves. With a distant carrier the correction is rough, and can be off by more than the error stated below.", "known_error": "In our tests, mostly on vacancies, H and main-group guests in oxides and nitrides, a site's thermodynamic level in HSE06 moved by 0.05 eV in VASP at the same structures (root mean square), by 0.2 in a cell four times as large, and by 0.2 with 60% more starts, which moved a mean of six sites by 0.1. Most hardly moved, and a few by 1 eV or more. Those starts moved HSE06's vertical levels by 0.4 eV, and formation energies in both HSE06 and r²SCAN by 0.2, apart from two sites in Si₃N₄. Where we compared them, HSE06's gaps of such cells lay from about 1.5 eV under measured ones (SiO₂ and AlN) to about 1 over (Nb₂O₅), so whether a level near an edge is in a real film's gap isn't settled.", "check_against_measurements": "In HSE06, eleven vertical levels in amorphous oxides were 0.9 eV from measured absorption, photoemission and detrapping energies (root mean square), which misses our bar of 0.6, though an absorption also has the attraction that these leave out. The error in a change was 1.2 eV, against 2.1 for predicting none. HSE06's thermodynamic levels in two silicate glasses failed against redox potentials in melts: under 80% of pairs were in order, and changes were worse than predicting none. A melt compensates each charge and these cells don't, and the errors follow the defect's charge, by about 1 eV for each unit.", "definitions": "A level is the Fermi level at which two relaxed charges are equal in energy, whatever barrier lies between them. A vertical level keeps the atoms of its first charge, and has no attraction between electron and hole. Each method's edges are its own highest filled and lowest empty levels of the same cell with nothing added. They can be tail states, and they and the film's own traps can lie on the miscoordinated atoms that a fast quench leaves. U is the level at which a charge gains an electron less that at which it loses one. It is given only at sites where every carrier is on or beside the defect, so its mean needn't be the difference of the mean levels. A carrier counts as spread if under about half of it lies in a sphere of 15 atoms' volume. So small a cell can't hold a shallow, hydrogen-like state. A state with no unpaired electron is spin-restricted. Each method has its own state of each charge, which is the lowest that it found before any correction, except that one with a spread carrier has to be 0.7 eV lower to count, and one with a carrier trapped elsewhere 0.5 eV. Charges that weren't tried can be lower, as the film itself can trap further carriers. A bond is any contact within 0.45 Å of the covalent radii's sum that no third atom bridges at over 80°. But two cations, or two anions, that have two N or O neighbours in common count as bonded only if they share a filled orbital near the gap. Formation energies have the Fermi level at the method's own valence edge, and exchange atoms with O₂ molecules. They leave out what the glass itself gained, where undoing the defect shows a gain. That as first relaxed is of the vacancy where it was made, with no search. An atom's spin or share is that in its Voronoi cell. Where a state lists contacts between the film's cations, two that have an N or O neighbour in common appear only if they share a filled orbital near the gap. A real bond can be missing from that list.", "charges_tried": ["+2", "+1", "0", "−1", "−2"], "site": "5 of 12", "place_angstrom": [5.44, 4.07, 9.72], "bonds_of_the_O_that_was_there_in_r2scan": "Ti at 1.92, Ti at 1.98, Ti at 2.01 Å", "the_host_cells_atoms_by_number_of_bonds_in_r2scan": {"O": {"2": 16, "3": 49, "4": 7}, "Ti": {"5": 12, "6": 21, "7": 3}}, "structure_before_relaxing_made_from_the_r2scan_host": {"lattice_angstrom": [[10.598, 0.088, -0.123], [0.089, 10.547, -0.091], [-0.128, -0.089, 11.126]], "positions_angstrom": {"O1": [3.13, 9.48, 5.54], "O2": [3.75, 8.34, 9.42], "O3": [0.63, 1.91, 8.08], "O4": [7.34, 2.26, 3.4], "O5": [7.53, 2.37, 9.15], "O6": [6.27, 10.16, 5.37], "O7": [8.81, 9.53, 0.02], "O8": [8.12, 7.13, 4.63], "O9": [8.92, 0.26, 5.01], "O10": [9.63, 1.46, 10.42], "O11": [1.95, 5.38, 2.14], "O12": [6.67, 7.08, 6.96], "O13": [5.39, 8.2, 3.67], "O14": [3.64, 4.04, 0.66], "O15": [0.79, 0.66, 3.8], "O16": [9.02, 5.43, 6.49], "O17": [6.1, 1.52, 6.97], "O18": [10.34, 7.64, 5.94], "O19": [7.91, 5.31, 10.35], "O20": [2.17, 3.1, 3.22], "O21": [5.11, 6.12, 11.08], "O22": [2.23, 6.89, 5.01], "O23": [5.13, 3.42, 3.04], "O24": [3.52, 4.98, 4.67], "O25": [7.21, 5.79, 2.03], "O26": [8.35, 9.03, 6.47], "O27": [0.64, 10.0, 6.58], "O28": [6.01, 10.56, 2.42], "O29": [3.5, 0.93, 7.66], "O30": [9.66, 4.08, 8.82], "O31": [0.9, 4.98, 6.38], "O32": [2.56, 6.31, 10.87], "O33": [4.18, 6.16, 2.51], "O34": [1.37, 2.35, 0.89], "O35": [4.38, 1.67, 1.07], "O36": [5.25, 1.43, 9.38], "O37": [9.12, 7.21, 8.45], "O38": [0.69, 5.95, 9.11], "O39": [3.6, 5.98, 8.48], "O40": [7.16, 1.04, 0.64], "O41": [3.0, 0.09, 2.86], "O42": [9.89, 7.13, 0.0], "O43": [0.43, 8.78, 4.14], "O44": [6.05, 5.76, 4.3], "O45": [0.76, 10.27, 1.14], "O46": [2.78, 3.23, 9.5], "O47": [1.81, 7.35, 7.38], "O48": [5.58, 9.85, 10.35], "O49": [8.08, 4.43, 4.51], "O50": [7.53, 10.13, 8.44], "O51": [6.28, 7.63, 9.26], "O52": [3.29, 3.84, 7.0], "O53": [4.33, 6.8, 6.23], "O54": [10.52, 4.6, 0.42], "O55": [8.95, 1.49, 7.19], "O56": [2.75, 0.55, 10.2], "O57": [6.61, 8.27, 1.22], "O58": [4.0, 8.55, 0.94], "O59": [9.91, 2.73, 2.27], "O60": [2.97, 8.24, 3.13], "O61": [1.12, 8.0, 1.58], "O62": [0.93, 8.61, 9.83], "O63": [8.27, 8.79, 3.0], "O64": [1.73, 1.91, 5.9], "O65": [6.5, 4.29, 7.0], "O66": [9.08, 0.44, 2.24], "O67": [4.9, 9.3, 7.54], "O68": [9.97, 2.68, 5.0], "O69": [6.81, 3.5, 1.24], "O70": [4.1, 1.34, 4.84], "O71": [-0.13, 4.94, 3.57], "Ti72": [7.53, 0.26, 6.55], "Ti73": [-0.62, 4.42, 5.19], "Ti74": [2.81, 5.58, 6.51], "Ti75": [0.62, 4.04, 2.14], "Ti76": [2.39, 1.54, 4.17], "Ti77": [2.83, 2.16, 11.14], "Ti78": [10.36, 1.41, 0.96], "Ti79": [6.63, 4.93, 0.08], "Ti80": [4.56, 0.14, 6.1], "Ti81": [7.0, 7.32, 3.13], "Ti82": [5.91, 1.85, 1.92], "Ti83": [4.88, 7.5, 7.9], "Ti84": [9.0, 1.65, 3.63], "Ti85": [9.2, 8.66, 4.8], "Ti86": [9.77, 5.48, 10.18], "Ti87": [9.52, 2.36, 8.8], "Ti88": [4.16, 10.36, 9.14], "Ti89": [2.43, 2.4, 7.66], "Ti90": [1.58, 8.54, 5.8], "Ti91": [3.72, 4.79, 10.17], "Ti92": [6.8, 0.66, 9.95], "Ti93": [6.84, 4.29, 3.14], "Ti94": [7.78, 9.87, 1.47], "Ti95": [1.46, 9.57, 2.8], "Ti96": [2.67, 6.98, 1.54], "Ti97": [10.57, 8.75, 0.02], "Ti98": [10.46, 6.39, 7.28], "Ti99": [7.19, 5.58, 5.88], "Ti100": [4.5, 9.42, 2.48], "Ti101": [0.01, 1.09, 6.36], "Ti102": [2.07, 7.3, 9.3], "Ti103": [7.72, 8.19, 8.07], "Ti104": [3.97, 6.92, 4.31], "Ti105": [6.11, 2.94, 8.19], "Ti106": [3.55, 4.41, 2.94], "Ti107": [5.35, 7.99, 10.91]}}, "gap_in_hse06_ev": 4.22, "gap_in_r2scan_ev": 2.98, "levels": [{"charges": "+2/+1", "above_valence_edge_in_hse06_ev": 3.34, "below_conduction_edge_in_hse06_ev": 0.88, "above_valence_edge_in_r2scan_ev": 2.78}, {"charges": "+1/0", "above_valence_edge_in_hse06_ev": 3.66, "below_conduction_edge_in_hse06_ev": 0.56, "above_valence_edge_in_r2scan_ev": 2.88}, {"charges": "0/−1", "above_valence_edge_in_hse06_ev": null, "below_conduction_edge_in_hse06_ev": null, "notes_on_hse06": ["Here there is no value, as our model of point charges can't reliably place the carriers of charge −1."]}, {"charges": "−1/−2", "above_valence_edge_in_hse06_ev": null, "below_conduction_edge_in_hse06_ev": null, "notes_on_hse06": ["Here there is no value, as our model of point charges can't reliably place the carriers of charge −1."]}, {"charges": "+1/−1", "above_valence_edge_in_hse06_ev": null, "below_conduction_edge_in_hse06_ev": null, "notes_on_hse06": ["Here there is no value, as our model of point charges can't reliably place the carriers of charge −1."]}], "vertical_levels": [{"from_charge": "+1", "to_charge": "+2", "above_valence_edge_in_hse06_ev": 2.2, "below_conduction_edge_in_hse06_ev": 2.01}, {"from_charge": "0", "to_charge": "+1", "above_valence_edge_in_hse06_ev": 2.54, "below_conduction_edge_in_hse06_ev": 1.67}], "u_by_charge_in_hse06_ev": {"+1": 0.32}, "neutral_formation_energy_as_first_relaxed_in_hse06_ev": 5.43, "neutral_formation_energy_as_first_relaxed_in_r2scan_ev": 5.32, "states_in_hse06": [{"charge": "+2", "unpaired_electrons": 0, "lowest_of_the_charges_tried_at_fermi_levels": "unknown, as one charge has no reliable energy", "formation_energy_in_hse06_ev": -3.23, "formation_energy_in_r2scan_ev": -1.48, "correction_included_in_hse06_ev": 0.01, "O_atoms_that_moved_over_1.2_angstrom_and_may_have_moved_the_defect": 1, "unpaired_electrons_tried_in_either_method": [0], "starts": {"HSE06": 1, "r²SCAN": 8}, "largest_force_ev_per_angstrom": 0.038, "relaxed_positions_of_atoms_that_moved_over_0.15_angstrom": {"O5": [7.52, 2.24, 9.26], "O6": [6.29, 10.33, 5.41], "O7": [8.69, 9.71, -0.1], "O10": [9.49, 1.37, 10.41], "O17": [6.05, 1.5, 7.19], "O29": [3.61, 1.02, 7.77], "O36": [5.43, 3.92, 9.69], "O42": [9.77, 7.24, -0.05], "O48": [5.67, 10.57, 9.86], "O50": [7.77, 10.11, 8.4], "O51": [6.31, 7.83, 9.3], "O65": [6.67, 4.26, 6.99], "Ti92": [7.49, 0.5, 10.11], "Ti105": [6.25, 3.02, 8.16], "Ti107": [5.35, 7.82, 10.9]}}, {"charge": "+1", "unpaired_electrons": 1, "carriers": "on or beside the defect", "lowest_of_the_charges_tried_at_fermi_levels": "unknown, as one charge has no reliable energy", "formation_energy_in_hse06_ev": 0.11, "formation_energy_in_r2scan_ev": 1.3, "correction_included_in_hse06_ev": -0.02, "O_atoms_that_moved_over_1.2_angstrom_and_may_have_moved_the_defect": 1, "atoms_with_most_spin": [{"atom": "Ti92", "spin": 0.83, "from_where_the_vacancy_was_made_angstrom": 4.3, "bonds": "O at 1.90, O at 1.91, O at 2.07, O at 2.09, O at 2.10, O at 2.45 Å"}], "unpaired_electrons_tried_in_either_method": [1], "starts": {"HSE06": 1, "r²SCAN": 17}, "largest_force_ev_per_angstrom": 0.026, "relaxed_positions_of_atoms_that_moved_over_0.15_angstrom": {"O6": [6.27, 10.33, 5.45], "O17": [6.04, 1.48, 7.25], "O29": [3.62, 1.0, 7.83], "O36": [5.43, 3.96, 9.71], "O48": [5.52, 10.01, 10.19], "O50": [7.65, 10.06, 8.38], "O65": [6.65, 4.27, 6.97], "Ti80": [4.57, 0.24, 6.22], "Ti88": [4.1, 10.14, 9.17], "Ti92": [7.66, 0.46, 10.11], "Ti105": [6.26, 3.04, 8.19]}}, {"charge": "0", "unpaired_electrons": 2, "carriers": "on or beside the defect", "lowest_of_the_charges_tried_at_fermi_levels": "unknown, as one charge has no reliable energy", "formation_energy_in_hse06_ev": 3.76, "formation_energy_in_r2scan_ev": 4.19, "O_atoms_that_moved_over_1.2_angstrom_and_may_have_moved_the_defect": 1, "atoms_with_most_spin": [{"atom": "Ti105", "spin": 0.89, "from_where_the_vacancy_was_made_angstrom": 2.0, "bonds": "O at 1.89, O at 1.89, O at 1.94, O at 2.03 Å"}, {"atom": "Ti92", "spin": 0.82, "from_where_the_vacancy_was_made_angstrom": 4.3, "bonds": "O at 1.90, O at 1.92, O at 2.00, O at 2.08, O at 2.14, O at 2.37 Å"}], "other_minima": [{"uncorrected_energy_over_this_in_hse06_ev": -0.21, "unpaired_electrons": 2, "carriers": "some trapped elsewhere in the film"}, {"uncorrected_energy_over_this_in_hse06_ev": 0.25, "unpaired_electrons": 2}, {"uncorrected_energy_over_this_in_hse06_ev": 0.46, "unpaired_electrons": 0, "carriers": "some trapped elsewhere in the film"}, {"uncorrected_energy_over_this_in_hse06_ev": 1.67, "unpaired_electrons": 0}], "unpaired_electrons_tried_in_either_method": [0, 2], "starts": {"HSE06": 5, "r²SCAN": 26}, "largest_force_ev_per_angstrom": 0.017, "relaxed_positions_of_atoms_that_moved_over_0.15_angstrom": {"O5": [7.54, 2.24, 9.27], "O10": [9.55, 1.31, 10.42], "O17": [6.08, 1.38, 7.16], "O29": [3.63, 1.0, 7.82], "O36": [5.46, 4.03, 9.77], "O48": [5.54, 10.04, 10.16], "O50": [7.66, 10.03, 8.37], "O65": [6.48, 4.33, 6.83], "Ti80": [4.65, 0.25, 6.21], "Ti88": [4.1, 10.16, 9.15], "Ti92": [7.62, 0.42, 10.12]}}, {"charge": "−1", "unpaired_electrons": 1, "carriers": "bound, but perhaps away from the defect", "lowest_of_the_charges_tried_at_fermi_levels": "unknown, as one charge has no reliable energy", "O_atoms_that_moved_over_1.2_angstrom_and_may_have_moved_the_defect": 1, "atoms_with_most_spin": [{"atom": "Ti105", "spin": 0.86, "from_where_the_vacancy_was_made_angstrom": 2.0, "bonds": "O at 1.89, O at 1.89, O at 1.94, O at 2.01 Å"}, {"atom": "Ti107", "spin": 0.84, "from_where_the_vacancy_was_made_angstrom": 4.2, "bonds": "O at 1.94, O at 1.97, O at 2.00, O at 2.05, O at 2.18, O at 2.18 Å"}, {"atom": "Ti92", "spin": -0.8, "from_where_the_vacancy_was_made_angstrom": 4.3, "bonds": "O at 1.91, O at 1.92, O at 2.01, O at 2.10, O at 2.18, O at 2.22 Å"}], "unpaired_electrons_tried_in_either_method": [1, 3], "starts": {"HSE06": 3, "r²SCAN": 27}, "largest_force_ev_per_angstrom": 0.035, "relaxed_positions_of_atoms_that_moved_over_0.15_angstrom": {"O5": [7.55, 2.2, 9.28], "O10": [9.54, 1.26, 10.44], "O17": [6.1, 1.38, 7.16], "O29": [3.65, 1.01, 7.81], "O36": [5.48, 3.98, 9.76], "O48": [5.57, 10.15, 10.08], "O50": [7.7, 10.01, 8.37], "O57": [6.47, 8.4, 1.4], "O65": [6.5, 4.32, 6.83], "Ti80": [4.69, 0.26, 6.2], "Ti88": [4.1, 10.19, 9.12], "Ti92": [7.56, 0.38, 10.14], "Ti94": [7.67, 9.91, 1.58], "Ti105": [6.24, 3.02, 8.18]}}, {"charge": "−2", "unpaired_electrons": 4, "carriers": "some trapped elsewhere in the film", "lowest_of_the_charges_tried_at_fermi_levels": "unknown, as one charge has no reliable energy", "formation_energy_in_hse06_ev": 11.01, "formation_energy_in_r2scan_ev": 10.17, "correction_included_in_hse06_ev": 0.3, "O_atoms_that_moved_over_1.2_angstrom_and_may_have_moved_the_defect": 1, "atoms_with_most_spin": [{"atom": "Ti107", "spin": 0.86, "from_where_the_vacancy_was_made_angstrom": 4.2, "bonds": "O at 1.93, O at 1.98, O at 1.99, O at 2.05, O at 2.19, O at 2.20 Å"}, {"atom": "Ti92", "spin": 0.85, "from_where_the_vacancy_was_made_angstrom": 4.2, "bonds": "O at 1.91, O at 1.92, O at 2.10, O at 2.11, O at 2.15, O at 2.21 Å"}, {"atom": "Ti91", "spin": 0.8, "from_where_the_vacancy_was_made_angstrom": 1.9, "bonds": "O at 1.90, O at 2.05, O at 2.06, O at 2.08, O at 2.10, O at 2.11 Å"}, {"atom": "Ti74", "spin": 0.8, "from_where_the_vacancy_was_made_angstrom": 4.4, "bonds": "O at 1.97, O at 2.03, O at 2.06, O at 2.09, O at 2.16, O at 2.21, O at 2.26 Å"}], "other_minima": [{"uncorrected_energy_over_this_in_hse06_ev": 0.01, "unpaired_electrons": 2}, {"uncorrected_energy_over_this_in_hse06_ev": 0.13, "unpaired_electrons": 4}, {"uncorrected_energy_over_this_in_hse06_ev": 1.2, "unpaired_electrons": 0}], "unpaired_electrons_tried_in_either_method": [0, 2, 4], "starts": {"HSE06": 5, "r²SCAN": 32}, "largest_force_ev_per_angstrom": 0.026, "relaxed_positions_of_atoms_that_moved_over_0.15_angstrom": {"O10": [9.51, 1.32, 10.39], "O17": [6.06, 1.42, 7.18], "O25": [7.35, 5.84, 2.11], "O29": [3.66, 0.99, 7.83], "O36": [5.39, 3.82, 9.55], "O46": [2.67, 3.13, 9.55], "O48": [5.62, 10.13, 10.11], "O50": [7.71, 10.03, 8.36], "O57": [6.56, 8.35, 1.36], "O65": [6.65, 4.24, 6.9], "Ti79": [6.54, 4.77, -0.17], "Ti88": [4.13, 10.18, 9.16], "Ti92": [7.57, 0.43, 10.11], "Ti94": [7.67, 9.89, 1.58], "Ti105": [6.26, 2.99, 8.09]}}]}